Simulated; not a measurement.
{"title": "HF turning OH into H₂O, on hydroxylated wurtzite ZnO(0001), with 5.6 bridging OH per nm²", "sort": "an anion's removal by an acid", "process": "chemical etching, by neutral molecules or atoms in a vacuum, with no ions, light or solvent", "equation": "*Zn + *OH + HF(g) → *Zn–F + H₂O(g)", "notation": "A star marks an atom that is bound to the rest of the solid, a dot a dangling bond, and (g) one molecule or atom in the gas.", "surface": "hydroxylated wurtzite ZnO(0001), with 5.6 bridging OH per nm².", "molecules": ["HF, hydrogen fluoride"], "series": [{"series": "A molecule parts over two of the surface's atoms (the proton's relay: none; the surface: hydroxylated wurtzite ZnO(0001), with 5.6 bridging OH per nm²; the atoms to which its halves are drawn: Zn and OH)", "what_changes": "the etchant", "here": "HF"}, {"series": "A molecule parts over two of the surface's atoms (the etchant: HF; the surface: hydroxylated wurtzite ZnO(0001), with 5.6 bridging OH per nm²; the atoms to which its halves are drawn: Zn and OH)", "what_changes": "the proton's relay", "here": "none"}, {"series": "A molecule parts over two of the surface's atoms (the etchant: HF; the proton's relay: none; the atoms to which its halves are drawn: a cation and OH)", "what_changes": "the surface and its site", "here": "hydroxylated wurtzite ZnO(0001), with 5.6 bridging OH per nm²; Zn and OH"}], "method": {"slab": "The slab was cut from the bulk crystal, with 4 bilayers, of which the lowest 2 are held. It has one OH for every two top Zn, at places that were sought with the learned potential PET-MAD and ranked in r²SCAN+rVV10. Its back has H on half of the O, which fills its bands. For this record DFT relaxed all but the 54 held atoms of the slab's 114 (Zn₄₈H₁₂O₅₄), in a periodic cell of 11.17 by 11.17 Å at 120° (1.08 nm²) that is 27.5 Å high.", "dft": "Plane-wave PAW DFT, with a cutoff of 570 eV (around which the plane waves fade out), the Γ point alone, Gaussian smearing of 0.01 eV and a dipole correction. Each gas is one molecule in a box, at the same cutoff. Structures were converged on r²SCAN+rVV10's own forces, to 0.03 eV/Å unless a doubt says otherwise, by our optimiser, in which a learned potential only chooses the next point. Each energy is then a single point with a search for lower electronic states, magnetic ones included. The values in HSE06-D3(BJ), rev-vdW-DF2, RPBE and ωB97M-V are such single points on r²SCAN+rVV10's structures, and not those methods' own minima or saddles. RPBE has no dispersion term, so can put a state that dispersion binds, as it does a large adsorbed molecule, far too high.", "search": "Paths were searched with the potential PET-MAD (PET-MAD-S 1.6, learned from r²SCAN without spin), with D3(BJ) added. From 5 choices of reacting atoms it relaxed 161 poses with the bonds half made, tried to climb from 11 of them to saddles, and drove the bonds from 16 other starts, and found 11 paths, repeats included. The choices were of these sorts: over two bonded atoms; over two atoms that aren't bonded. 2 of the lowest paths were then tried in DFT. The record gives one that runs downhill from the gas if there is one, and otherwise the lowest, preferring those without side reactions. Each saddle has a negative curvature in DFT, and was followed down on both sides. A lower path, or another reaction altogether, may exist. Any barrier between the gas and the path's start wasn't searched for in DFT. Beside those counts, a second search from 26 new starts, with another learned potential, offered DFT no further path. The lowest product was also sought by a second search, from new starts.", "zero_point_terms": "They are harmonic, from the vibrations of 17 atoms at and around the reacting bonds, with all the others held.", "warnings": "The optimiser's points go through the program's interface for dynamics, which can warn of a trajectory's energy whenever the search jumps to an unrelated structure. A real change of electronic state at a given structure shows against its single point, and is then listed as a doubt."}, "known_errors": ["This sort of step hasn't been checked against measurements. Where 17 saddles from the same search were set against experiments, mostly for small molecules on silicon and metals, r²SCAN+rVV10's energy from the gas was off by 0.38 eV on average (70% of their mean size), and too low in 16.", "In a random 44 steps with a whole barrier, a harder search from another seed moved that by a mean 0.04 eV (3%), and lowered no highest saddle by over 0.05 eV, but in two it found only a barrier 0.3 or 0.5 eV (5 or 48%) higher. Of eight with a partial or stray path, it lowered one by 1.05 eV (75% of those barriers' mean). Of 11 with no barrier, it gave a saddle in one. ", "Energies are electronic ones, extrapolated to no smearing, with no zero-point, thermal or entropy terms and no spin–orbit coupling. They hold for this slab and coverage, and the slab's size wasn't varied for this case."], "doubts": ["The slab is undoped, so the field of the crystal's spontaneous polarisation isn't screened by carriers.", "Some of these results are doubtful; see the notes after them."], "reacting_bonds": {"mechanism_searched": "The molecule's F goes to Zn. Its H goes to OH, which leaves as H₂O.", "site_and_mechanism": "over two bonded atoms", "bonds_to_form": ["Zn91–F115", "O108–H116"], "bonds_to_break": ["F115–H116"], "bonds_free_to_break_or_stay": ["O108–Zn91", "O108–Zn96", "O108–Zn101"]}, "outcome": "One saddle was found on the path. The step's largest rise is from the path's start to the products apart. The path's end is barely a minimum, and would hardly last.", "values": [{"quantity": "barrier, for a later part of the step", "definition": "The energy of the saddle less that of the path's start.", "eV": {"r²SCAN+rVV10": 0.19, "HSE06-D3(BJ)": 0.26, "rev-vdW-DF2": 0.22, "RPBE": 0.25, "ωB97M-V": 0.17}, "agreement": "The slab's 4 methods with dispersion span 0.09 eV, or 47% of r²SCAN+rVV10's value.", "zero_point_term_to_add_eV": {"r²SCAN+rVV10": -0.04}}, {"quantity": "saddle's energy from the gas, for a later part of the step", "definition": "The energy of the saddle less that of the reactants apart. It's negative where the saddle lies below the gas's level.", "eV": {"r²SCAN+rVV10": -1.24, "HSE06-D3(BJ)": -1.16, "rev-vdW-DF2": -1.09, "RPBE": -0.82, "ωB97M-V": -1.16}, "agreement": "The slab's 4 methods with dispersion agree on the sign, and span 0.15 eV, or 12% of r²SCAN+rVV10's value. RPBE, without dispersion, has the same sign as r²SCAN+rVV10.", "zero_point_term_to_add_eV": {"r²SCAN+rVV10": 0.13}}, {"quantity": "reverse barrier, for a part of the step", "definition": "The energy of the saddle less that of the path's end.", "eV": {"r²SCAN+rVV10": 0.03, "HSE06-D3(BJ)": 0.0, "rev-vdW-DF2": 0.01, "RPBE": -0.01, "ωB97M-V": 0.03}, "agreement": "The slab's 4 methods with dispersion span 0.03 eV.", "zero_point_term_to_add_eV": {"r²SCAN+rVV10": 0.0}}, {"quantity": "largest rise", "definition": "Each method's own largest rise from one state to a later one, between the reactants and the products, among the states that it calculated. In r²SCAN+rVV10 it's from the path's start to the products apart.", "eV": {"r²SCAN+rVV10": 0.98, "HSE06-D3(BJ)": 1.01, "rev-vdW-DF2": 0.94, "RPBE": 0.62, "ωB97M-V": 0.91}, "agreement": "The slab's 4 methods with dispersion span 0.10 eV, or 10% of r²SCAN+rVV10's value.", "zero_point_term_to_add_eV": {"r²SCAN+rVV10": -0.14}}, {"quantity": "reaction energy", "definition": "The energy of the products apart less that of the reactants apart. It's negative where the step releases energy. The surface after was relaxed from this path's end, and may not be in its lowest form.", "eV": {"r²SCAN+rVV10": -0.45, "HSE06-D3(BJ)": -0.4, "rev-vdW-DF2": -0.37, "RPBE": -0.45, "ωB97M-V": -0.41}, "agreement": "The slab's 4 methods with dispersion agree on the sign, and span 0.08 eV, or 18% of r²SCAN+rVV10's value. RPBE, without dispersion, has the same sign as r²SCAN+rVV10.", "zero_point_term_to_add_eV": {"r²SCAN+rVV10": 0.03}}, {"quantity": "reaction energy to the lowest product found", "definition": "The same equation's energy, to the lowest product of a separate search over sites and conformers, which a learned potential proposed and DFT relaxed. No path to that product was calculated. This case's series take this value. Its route or site: over two bonded atoms. In it Zn92 is bonded to O85, O83, O80, O106 and F115; Zn95 is bonded to O88, O83, O81, O107 and F115; Zn97 is bonded to O85, O88, O79 and F115; F115 is bonded to Zn97, Zn95 and Zn92.", "eV": {"r²SCAN+rVV10": -0.5, "HSE06-D3(BJ)": -0.48, "rev-vdW-DF2": -0.47, "RPBE": -0.58, "ωB97M-V": -0.5}, "agreement": "The slab's 4 methods with dispersion agree on the sign, and span 0.03 eV, or 6% of r²SCAN+rVV10's value. RPBE, without dispersion, has the same sign as r²SCAN+rVV10."}, {"quantity": "reaction energy before anything leaves", "definition": "The energy of the path's end less that of the reactants apart.", "eV": {"r²SCAN+rVV10": -1.26, "HSE06-D3(BJ)": -1.16, "rev-vdW-DF2": -1.1, "RPBE": -0.81, "ωB97M-V": -1.18}, "agreement": "The slab's 4 methods with dispersion agree on the sign, and span 0.16 eV, or 13% of r²SCAN+rVV10's value. RPBE, without dispersion, has the same sign as r²SCAN+rVV10.", "zero_point_term_to_add_eV": {"r²SCAN+rVV10": 0.13}}, {"quantity": "desorption energy of what leaves", "definition": "The energy of the products apart less that of the path's end. It includes the surface's relaxation afterwards, and no barrier to it was searched for.", "eV": {"r²SCAN+rVV10": 0.82, "HSE06-D3(BJ)": 0.76, "rev-vdW-DF2": 0.73, "RPBE": 0.36, "ωB97M-V": 0.77}, "agreement": "The slab's 4 methods with dispersion agree on the sign, and span 0.09 eV, or 11% of r²SCAN+rVV10's value. RPBE, without dispersion, has the same sign as r²SCAN+rVV10.", "zero_point_term_to_add_eV": {"r²SCAN+rVV10": -0.11}}], "notes": ["In the potential, 9 of the 11 paths that were found reached the product with no saddle."], "states": {"about": "All of these are r²SCAN+rVV10's, unless a key names another method. An atom's number is its place in the cell, and a bonded neighbour is any atom within about 1.3 times the sum of the covalent radii, which at a saddle can be a mere contact. Energies count from the surface before the step, with any arriving gas far away. An imaginary wavenumber is from DFT's curvature along a direction that the optimiser's model gave, so its size is a lower limit. Stiff vibrations are the harmonic ones above 1300 cm⁻¹, of the atoms around the reacting bonds alone. A slab's gap and edges are those of the whole thin slab at its k-points, surface states and underside included, so they aren't the material's own. Where a molecule has no bound empty level, its LUMO is a state of its box. The dipole is the whole cell's, and is positive where its positive end is on top.", "in_order": [{"state": "the surface before the step", "is": "a minimum", "lengths_Å": {"O108–Zn91": 2.21, "O108–Zn96": 2.2, "O108–Zn101": 2.09}, "stiff_vibrations_per_cm": [3829, 3830, 3833], "bonded_neighbours_Å": {"Zn91": "O87 1.98, O79 2.05, O82 2.05, O105 2.20, O108 2.21", "Zn96": "O89 1.98, O79 2.05, O84 2.06, O104 2.20, O108 2.20", "Zn101": "O89 1.94, O87 1.94, O83 1.95, O108 2.09", "O108": "H114 0.96, Zn101 2.09, Zn96 2.20, Zn91 2.21"}, "bader_charges_e": {"Zn91": 1.34, "Zn96": 1.34, "Zn101": 1.29, "O108": -1.25}, "gap_eV": {"r²SCAN+rVV10": 1.57, "HSE06-D3(BJ)": 2.86}, "band_edges_from_the_vacuum_eV": {"r²SCAN+rVV10": {"highest_filled": -4.23, "lowest_empty": -2.67}, "HSE06-D3(BJ)": {"highest_filled": -4.99, "lowest_empty": -2.13}}, "dipole_e_Å": 0.35}, {"state": "the arriving gas", "is": "a molecule of HF", "lengths_Å": {"F115–H116": 0.92}, "stiff_vibrations_per_cm": [4095], "bonded_neighbours_Å": {"F115": "H116 0.92", "H116": "F115 0.92"}, "bader_charges_e": {"F115": -0.72, "H116": 0.72}, "homo_lumo_gap_eV": {"r²SCAN+rVV10": 9.73, "HSE06-D3(BJ)": 10.74}}, {"state": "the path's start", "is": "a minimum", "energy_eV": -1.43, "lengths_Å": {"Zn91–F115": 3.86, "O108–H116": 1.0, "F115–H116": 1.6, "O108–Zn91": 3.59, "O108–Zn96": 2.02, "O108–Zn101": 3.85}, "stiff_vibrations_per_cm": [1526, 3152, 3478, 3806, 3829], "bonded_neighbours_Å": {"Zn91": "O79 1.96, O87 1.97, O82 1.97, O105 2.08", "Zn96": "O89 1.95, O79 1.97, O84 1.97, O108 2.02", "Zn101": "O83 1.86, O89 1.89, O87 1.90", "O108": "H114 0.98, H116 1.00, Zn96 2.02", "F115": "Zn97 1.94", "H116": "O108 1.00"}, "bader_charges_e": {"Zn91": 1.31, "Zn96": 1.31, "Zn101": 1.25, "O108": -1.26, "F115": -0.8, "H116": 0.66, "sum over the atoms from the gas": -0.14}, "gap_eV": {"r²SCAN+rVV10": 1.6, "HSE06-D3(BJ)": 2.91}, "dipole_e_Å": -0.34, "other_bonds_since_the_reactants": "Zn97–F115 formed, and Zn96–O104 and Zn97–O103 parted"}, {"state": "the saddle", "is": "a saddle", "energy_eV": -1.24, "lengths_Å": {"Zn91–F115": 2.55, "O108–H116": 1.01, "F115–H116": 1.56, "O108–Zn91": 3.13, "O108–Zn96": 2.05, "O108–Zn101": 3.63}, "angles_deg": {"H116–F115–Zn91": 84, "O108–Zn91–F115": 52, "F115–H116–O108": 158, "Zn91–O108–H116": 65, "Zn96–O108–H116": 108, "Zn101–O108–H116": 125}, "imaginary_wavenumber_per_cm": 66, "stiff_vibrations_per_cm": [1512, 2982, 3785, 3814, 3831], "bonded_neighbours_Å": {"Zn91": "O79 1.98, O82 1.99, O87 2.03, O105 2.13", "Zn96": "O89 1.96, O79 1.96, O84 1.96, O108 2.05", "Zn101": "O83 1.88, O87 1.89, O89 1.89", "O108": "H114 0.96, H116 1.01, Zn96 2.05", "F115": "Zn97 2.04", "H116": "O108 1.01"}, "bader_charges_e": {"Zn91": 1.34, "Zn96": 1.32, "Zn101": 1.25, "O108": -1.25, "F115": -0.81, "H116": 0.67}, "gap_eV": {"r²SCAN+rVV10": 1.61, "HSE06-D3(BJ)": 2.92}, "dipole_e_Å": 0.0, "other_bonds_since_the_reactants": "Zn97–F115 formed, and Zn96–O104 parted"}, {"state": "the path's end", "is": "a minimum", "energy_eV": -1.26, "lengths_Å": {"Zn91–F115": 2.12, "O108–H116": 1.0, "F115–H116": 1.63, "O108–Zn91": 3.07, "O108–Zn96": 2.06, "O108–Zn101": 3.57}, "stiff_vibrations_per_cm": [1512, 3152, 3808, 3817, 3835], "bonded_neighbours_Å": {"Zn91": "O82 1.99, O79 2.04, O87 2.06, O105 2.18, F115 2.12", "Zn96": "O79 1.95, O89 1.96, O84 1.96, O108 2.06", "Zn101": "O83 1.88, O87 1.89, O89 1.90", "O108": "H114 0.96, H116 1.00, Zn96 2.06", "F115": "Zn91 2.12, Zn97 2.25", "H116": "O108 1.00"}, "bader_charges_e": {"Zn91": 1.36, "Zn96": 1.32, "Zn101": 1.25, "O108": -1.25, "F115": -0.81, "H116": 0.66}, "gap_eV": {"r²SCAN+rVV10": 1.61, "HSE06-D3(BJ)": 2.91}, "dipole_e_Å": 0.08, "other_bonds_since_the_reactants": "Zn97–F115 formed, and Zn96–O104 parted"}, {"state": "the surface after the step", "is": "a minimum", "lengths_Å": {"Zn91–F115": 2.1}, "stiff_vibrations_per_cm": [3833, 3834], "bonded_neighbours_Å": {"Zn91": "O82 2.00, O87 2.06, O79 2.08, O105 2.16, F115 2.10", "Zn96": "O79 1.96, O89 1.97, O84 1.98, O104 2.09", "Zn101": "O83 1.88, O87 1.88, O89 1.89", "F115": "Zn91 2.10, Zn97 2.19, Zn100 2.23"}, "bader_charges_e": {"Zn91": 1.36, "Zn96": 1.3, "Zn101": 1.24, "F115": -0.8}, "gap_eV": {"r²SCAN+rVV10": 1.59, "HSE06-D3(BJ)": 2.9}, "band_edges_from_the_vacuum_eV": {"r²SCAN+rVV10": {"highest_filled": -4.66, "lowest_empty": -3.07}, "HSE06-D3(BJ)": {"highest_filled": -5.45, "lowest_empty": -2.55}}, "dipole_e_Å": 0.08, "other_bonds_since_the_reactants": "Zn97–F115 and Zn100–F115 formed"}, {"state": "the leaving gas", "is": "a molecule of H₂O", "lengths_Å": {"O108–H116": 0.96}, "stiff_vibrations_per_cm": [1642, 3812, 3912], "bonded_neighbours_Å": {"O108": "H114 0.96, H116 0.96", "H116": "O108 0.96"}, "bader_charges_e": {"O108": -1.14, "H116": 0.57}, "homo_lumo_gap_eV": {"r²SCAN+rVV10": 7.22, "HSE06-D3(BJ)": 7.97}}]}, "structures": {"about": "Positions in Å of the reacting groups and the atoms that hold them, with the vacuum along +z. The minima and saddles are r²SCAN+rVV10's. The slab is periodic in its plane, so two bonded atoms may be printed a cell apart.", "the path's start": "O79 1.68 0.11 14.83; O82 1.85 3.32 14.91; O83 -3.84 -0.03 14.74; O84 1.82 -3.31 14.95; O87 -1.05 1.51 14.64; O89 -0.98 -1.69 14.73; Zn91 0.75 1.75 15.38; Zn96 0.88 -1.61 15.33; Zn97 3.59 -0.08 15.43; Zn101 -1.99 -0.11 14.94; O105 -0.25 3.05 16.67; O108 0.80 -1.27 17.33; H114 0.50 -2.16 17.60; F115 3.23 -0.53 17.28; H116 1.75 -1.08 17.54", "the saddle": "O79 1.73 0.04 14.78; O82 1.85 3.31 14.90; O83 -3.85 -0.04 14.83; O84 1.80 -3.32 14.96; O87 -0.98 1.49 14.69; O89 -1.00 -1.68 14.71; Zn91 0.88 1.68 15.50; Zn96 0.86 -1.63 15.32; Zn97 3.63 0.04 15.54; Zn101 -1.98 -0.08 14.96; O105 -0.20 3.07 16.68; O108 0.71 -0.92 17.24; H114 0.63 -1.67 17.83; F115 2.59 0.76 17.14; H116 1.51 -0.33 17.42", "the path's end": "O79 1.75 0.00 14.77; O82 1.84 3.32 14.90; O83 -3.86 -0.03 14.87; O84 1.79 -3.33 14.96; O87 -0.94 1.50 14.73; O89 -1.01 -1.68 14.71; Zn91 0.93 1.68 15.58; Zn96 0.85 -1.65 15.32; Zn97 3.61 0.06 15.49; Zn101 -1.98 -0.07 14.98; O105 -0.23 3.16 16.70; O108 0.67 -0.89 17.23; H114 0.61 -1.60 17.88; F115 2.33 1.06 17.04; H116 1.39 -0.23 17.42"}, "notes_on_the_results": {"doubts": ["At the path's start F115–H116 parted already. No saddle was located for that, and one may lie higher.", "By the path's start O108 has already moved by over 1 Å, with Zn91–O108, Zn97–O103 and Zn101–O108 parted. No saddle was located for that, and one may lie higher."]}, "run_times": ["search for the step's paths with the learned potential PET-MAD and D3(BJ) (116 atoms): 2,198 s on 16 vCPUs (AMD EPYC).", "starts for a second search with the learned potential PET-MAD and D3(BJ) (116 atoms): 287 s on 8 vCPUs (Intel Xeon).", "searches for saddles and their ends with a learned potential, and not DFT (116 atoms): 36 s on one shared H100.", "r²SCAN+rVV10 relaxation, with the learned potential PET-MAD choosing the steps, 6 runs (113 to 114 atoms): 34 to 92 s each on 16 vCPUs (AMD EPYC, Intel Xeon, Intel Xeon 6975P-C).", "r²SCAN+rVV10 single point, with a search for lower electronic states, 9 runs (113 to 116 atoms): 53 to 175 s each on 16 vCPUs (AMD EPYC, Intel Xeon, Intel Xeon 6975P-C).", "r²SCAN+rVV10 relaxation of a molecule in the DFT code, with the learned potential PET-MAD choosing the steps, 2 runs (2 to 3 atoms): 11 to 33 s each on 8 vCPUs (AMD EPYC, Intel Xeon).", "r²SCAN+rVV10 single point of a molecule in the DFT code, with a search for lower electronic states, 2 runs (2 to 3 atoms): 17 to 34 s each on 8 vCPUs (AMD EPYC, AMD EPYC 9755).", "r²SCAN+rVV10 search for saddles and their ends in the DFT code, with the learned potential PET-MAD choosing the steps (116 atoms): 1,781 s on 16 vCPUs (Intel Xeon).", "search for the lowest product with the learned potential PET-MAD and D3(BJ) (116 atoms): 202 s on 16 vCPUs (Intel Xeon).", "first guesses at the step's saddles with the learned potential PET-MAD and D3(BJ) (116 atoms): 390 s on 16 vCPUs (AMD EPYC).", "relaxations with a learned potential, and not DFT (113 atoms): 20 s on one shared H100.", "checks of the proposed structures with the learned potential PET-MAD and D3(BJ) (116 atoms): 38 s on 8 vCPUs (AMD EPYC).", "relaxations with the learned potential PET-MAD and D3(BJ) (113 atoms): 36 s on 8 vCPUs (Intel Xeon).", "rev-vdW-DF2 single point, with a search for lower electronic states, 2 runs (113 to 114 atoms): 42 to 57 s each on 16 vCPUs (AMD EPYC, Intel Xeon).", "RPBE single point, with a search for lower electronic states, 2 runs (113 to 114 atoms): 23 to 29 s each on 16 vCPUs (AMD EPYC).", "HSE06-D3(BJ) single point, with a search for lower electronic states, 2 runs (113 to 114 atoms): 239 to 271 s each on 16 vCPUs (Intel Xeon).", "ωB97M-V single point, with a search for lower electronic states, 2 runs (113 to 114 atoms): 778 to 899 s each on 16 vCPUs (AMD EPYC, Intel Xeon).", "rev-vdW-DF2 single point of a molecule in the DFT code, with a search for lower electronic states, 2 runs (2 to 3 atoms): 9 to 44 s each on 8 vCPUs (AMD EPYC, Intel Xeon).", "RPBE single point of a molecule in the DFT code, with a search for lower electronic states, 2 runs (2 to 3 atoms): 6 to 15 s each on 8 vCPUs (AMD EPYC, Intel Xeon).", "HSE06-D3(BJ) single point of a molecule in the DFT code, with a search for lower electronic states, 2 runs (2 to 3 atoms): 12 to 48 s each on 8 vCPUs (AMD EPYC, Intel Xeon).", "ωB97M-V single point of a molecule in the DFT code, with a search for lower electronic states, 2 runs (2 to 3 atoms): 30 to 129 s each on 8 vCPUs (AMD EPYC, Intel Xeon).", "rev-vdW-DF2 single points on 4 structures in the DFT code, with a search for lower electronic states (116 atoms): 210 s on 16 vCPUs (AMD EPYC).", "RPBE single points on 4 structures in the DFT code, with a search for lower electronic states (116 atoms): 248 s on 16 vCPUs (AMD EPYC 9755).", "HSE06-D3(BJ) single points on 4 structures in the DFT code, with a search for lower electronic states (116 atoms): 1,298 s on 16 vCPUs (AMD EPYC).", "ωB97M-V single points on 4 structures in the DFT code, with a search for lower electronic states (116 atoms): 4,920 s on 16 vCPUs (Intel Xeon).", "r²SCAN+rVV10 force constants by finite differences in the DFT code, 5 runs (113 to 116 atoms): 529 to 1,541 s each on 16 vCPUs (AMD EPYC, Intel Xeon).", "r²SCAN+rVV10 force constants by finite differences in the DFT code, 2 runs (2 to 3 atoms): 25 to 101 s each on 8 vCPUs (AMD EPYC, Intel Xeon)."]}